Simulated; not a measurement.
{"title": "The residual resistivity of W (bcc) with Ni on sites of W, 3.0 for each 100 of all its sites", "composition, at.%": {"W": 97.0, "Ni": 3.0}, "the perfect crystal": "W (bcc), Im-3m (229)", "series": ["The residual resistivity of W (bcc) with Ni on sites of W", "The residual resistivity of W (bcc) with defects, about 3 for each 100 of all the crystal's sites", "The residual resistivity of metals with Ni on sites of the host, about 3 for each 100 of all the crystal's sites"], "method": "The Kubo–Greenwood formula, summed by our own script on the levels and velocities of plane-wave PAW DFT in VASP 6.6.1, in r²SCAN, PBEsol and LDA, all on structures that PBEsol relaxed at 400 eV on 2×2×2 k-points. Each method has one self-consistent run on each cell, on 8 other inequivalent k-points, at 400 eV, with a Gaussian smearing of 0.1 eV and the PBE PAW datasets Ni and W. These cells have no spin, since PBEsol, begun with parallel moments, had kept none over 0.15 μB by the end of its relaxation, though its iterations can lose weak ones. A periodic cell conducts perfectly by itself, so each one's conductivity, as a mean over directions, was summed with an added scattering rate η of 0.1 to 0.5 eV (a Lorentzian's half width), and fitted to 1/(ρ + aη) + cη. The result is the cells' mean ρ, and the extrapolation is our own. The atoms are at rest, so it leaves out phonons, as well as grain boundaries, surfaces, spin–orbit coupling and localisation beyond the cell.", "structures found by": "Three supercells of different shapes each had 200 W sites. In each, 6 random W atoms were replaced by Ni. Each cell was shaken and relaxed on the learned potential PET-MAD, and PBEsol then relaxed its atoms and its cell. The disorder is frozen in, and wasn't annealed. We didn't calculate whether the crystal would hold so much, or would hold it in this form, so a real film may instead have other defects, clusters or a second phase.", "our tests": "We compared about 680 of our results with about 3 defects for each 100 sites, in PBEsol, with the dilute limit by another method and program, which they needn't match exactly. In hosts with ample carriers, about 530 defects with no spin gave a median of 0.99 times that limit, with four fifths between 0.78 and 1.22 times, and all between 0.3 and 2.5. Another 70 weak scatterers, whose limit is under 5 µΩ·cm, gave 0.8 to 2.3 times, and 34 that were run with spin 0.2 to 1.9. In semimetals and other hosts with few carriers, 46 gave 0.1 to 3.3 times. That leaves out the cases that we call unresolved and ten whose guests lay in another place, and no larger amount was compared. The functionals share these errors, so their spread is no bound on them.", "lab check": "This method narrowly passed its lab check on crystals. r²SCAN (or PBEsol, for three with moments) was off by a factor of 1.32 on average, where our limit for passing is 1.35, against the measured residual resistivities of 21 crystals with 2 to 26% of vacancies or solutes. It gave 0.6 to 1.3 times the measured value, but 3.5 times for one nitride whose perfect crystal is unstable. It put in the right order all ten pairs that differ only in amount, and whose measured values differ by over 20%. None had interstitials or exchanged atoms, and none was of NiAl, TiN, Ru, Mo, Rh or Ir.", "results": {"r²SCAN": {"the residual resistivity, in µΩ·cm": 20.4, "the same from each cell alone, µΩ·cm": [19.5, 20.8, 21.0], "the same from η of 0.2 to 0.6 eV, µΩ·cm": 23.2, "the same for the perfect crystal, which should give zero, µΩ·cm": 0.1, "states at the Fermi level, per eV and atom": 0.46, "the perfect crystal's states there": 0.4}, "PBEsol": {"the residual resistivity, in µΩ·cm": 20.8, "the same from each cell alone, µΩ·cm": [19.4, 21.0, 22.1], "the same from η of 0.2 to 0.6 eV, µΩ·cm": 23.3, "the same for the perfect crystal, which should give zero, µΩ·cm": 0.1, "states at the Fermi level, per eV and atom": 0.51, "the perfect crystal's states there": 0.44}, "LDA": {"the residual resistivity, in µΩ·cm": 20.5, "the same from each cell alone, µΩ·cm": [19.2, 18.4, 24.0], "the same from η of 0.2 to 0.6 eV, µΩ·cm": 22.8, "the same for the perfect crystal, which should give zero, µΩ·cm": 0.1, "states at the Fermi level, per eV and atom": 0.52, "the perfect crystal's states there": 0.45}}, "the methods' range, as % of their mean": 2, "the resistivity over the number of defects for each 100 of all the sites, µΩ·cm": {"r²SCAN": 6.8, "PBEsol": 6.9, "LDA": 6.8}, "each element's rough share of the states at the Fermi level within the atoms' spheres, in r²SCAN, %": {"W": 92, "Ni": 8}, "the relaxed cells, in PBEsol": {"density, g/cm³": 19.4, "the perfect crystal's density, g/cm³": 19.7, "swelling over the perfect crystal with as many sites, % by volume (unsure by 0.5 points or more)": -0.8, "the largest principal strain of any cell against the perfect crystal, at equal volumes, % (unsure by up to 2 points)": 0.1, "rms move of the atoms from their sites, Å": 0.02, "shortest and typical distance from an atom of the first element to the nearest of the second, Å": {"Ni–Ni": [2.71, 5.32], "Ni–W": [2.66, 2.69], "W–W": [2.66, 2.7]}}, "the first cell": {"vectors, Å": [[-3.134, -6.27, -12.541], [3.132, -12.539, 6.27], [-14.111, -1.569, 4.707]], "atoms, Å": [["Ni", -7.85, -10.96, -4.72], ["Ni", -9.39, -15.65, -0.02], ["Ni", -4.71, -10.97, 1.56], ["Ni", -12.53, -6.26, 3.13], ["Ni", -9.42, -3.16, 3.16], ["Ni", -7.84, -1.56, 1.58], ["W", -9.4, -18.85, -3.14], ["W", -7.84, -17.27, -4.71], ["W", -6.28, -15.68, -6.26], ["W", -6.28, -18.82, -3.13], ["W", -4.72, -17.25, -4.7], ["W", -3.14, -15.68, -6.27], ["W", -1.57, -14.11, -7.84], ["W", -1.57, -17.24, -4.7], ["W", -14.11, -14.1, -4.7], ["W", -12.54, -12.53, -6.28], ["W", -14.11, -17.25, -1.57], ["W", -12.53, -15.68, -3.13], ["W", -10.97, -14.1, -4.71], ["W", -9.4, -12.54, -6.27], ["W", -7.84, -10.98, -7.8], ["W", -6.28, -9.41, -9.41], ["W", -4.71, -7.84, -10.97], ["W", -12.54, -18.81, 0.0], ["W", -10.97, -17.24, -1.56], ["W", -9.4, -15.69, -3.09], ["W", -7.84, -14.09, -4.7], ["W", -6.28, -12.54, -6.26], ["W", -4.71, -10.97, -7.83], ["W", -3.13, -9.41, -9.41], ["W", -7.85, -17.25, -1.57], ["W", -6.28, -15.68, -3.13], ["W", -4.71, -14.11, -4.7], ["W", -3.14, -12.54, -6.27], ["W", -1.57, -10.97, -7.85], ["W", -4.71, -17.24, -1.56], ["W", -3.14, -15.68, -3.13], ["W", -1.56, -14.11, -4.7], ["W", 0.0, -15.67, -3.14], ["W", -15.67, -9.41, -6.28], ["W", -14.1, -7.83, -7.85], ["W", -14.09, -10.97, -4.71], ["W", -12.54, -9.39, -6.32], ["W", -10.98, -7.84, -7.88], ["W", -14.11, -14.11, -1.57], ["W", -12.54, -12.54, -3.14], ["W", -10.93, -10.97, -4.71], ["W", -9.41, -9.41, -6.27], ["W", -7.85, -7.84, -7.84], ["W", -6.28, -6.28, -9.4], ["W", -12.5, -15.68, 0.0], ["W", -10.98, -14.11, -1.57], ["W", -9.4, -12.54, -3.13], ["W", -6.27, -9.41, -6.27], ["W", -4.7, -7.84, -7.84], ["W", -3.13, -6.27, -9.41], ["W", -10.97, -17.24, 1.56], ["W", -7.85, -14.11, -1.56], ["W", -6.28, -12.53, -3.14], ["W", -4.75, -10.97, -4.69], ["W", -3.14, -9.41, -6.27], ["W", -15.67, -9.41, -3.13], ["W", -7.85, -17.24, 1.56], ["W", -6.32, -15.68, 0.0], ["W", -4.71, -14.11, -1.56], ["W", -3.14, -12.54, -3.14], ["W", -1.58, -10.97, -4.7], ["W", -3.15, -15.67, 0.0], ["W", -1.57, -14.11, -1.57], ["W", 0.0, -12.54, -3.14], ["W", 0.0, -15.67, 0.0], ["W", -14.1, -7.84, -4.71], ["W", -12.53, -6.24, -6.27], ["W", -14.11, -10.97, -1.57], ["W", -12.54, -9.41, -3.15], ["W", -10.97, -7.84, -4.72], ["W", -9.41, -6.27, -6.27], ["W", -12.54, -12.54, 0.0], ["W", -10.97, -10.97, -1.57], ["W", -9.4, -9.41, -3.13], ["W", -7.84, -7.87, -4.7], ["W", -6.27, -6.27, -6.27], ["W", -4.71, -4.7, -7.84], ["W", -12.54, -15.67, 3.13], ["W", -10.97, -14.11, 1.57], ["W", -9.4, -12.58, 0.0], ["W", -7.84, -10.97, -1.6], ["W", -6.27, -9.41, -3.13], ["W", -4.71, -7.84, -4.7], ["W", -3.13, -6.27, -6.27], ["W", -9.4, -15.67, 3.1], ["W", -7.84, -14.11, 1.57], ["W", -6.27, -12.54, 0.0], ["W", -4.71, -10.97, -1.53], ["W", -3.14, -9.4, -3.13], ["W", -1.57, -7.84, -4.7], ["W", -6.27, -15.67, 3.15], ["W", -4.71, -14.07, 1.58], ["W", -3.14, -12.54, 0.01], ["W", -1.57, -10.97, -1.56], ["W", -14.11, -10.98, 1.57], ["W", -1.58, -14.1, 1.57], ["W", 0.0, -12.54, 0.0], ["W", 1.57, -14.1, 1.57], ["W", -15.68, -6.27, -3.13], ["W", -14.11, -7.84, -1.56], ["W", -12.54, -6.27, -3.12], ["W", -12.54, -9.4, 0.0], ["W", -10.98, -7.83, -1.57], ["W", -9.4, -6.27, -3.13], ["W", -7.84, -4.7, -4.7], ["W", -12.54, -12.53, 3.14], ["W", -10.96, -10.97, 1.57], ["W", -9.4, -9.42, 0.0], ["W", -7.85, -7.84, -1.57], ["W", -6.27, -6.27, -3.13], ["W", -4.71, -4.7, -4.7], ["W", -10.97, -14.11, 4.71], ["W", -9.4, -12.54, 3.13], ["W", -7.8, -10.97, 1.56], ["W", -6.27, -9.41, 0.01], ["W", -4.71, -7.84, -1.56], ["W", -3.14, -6.27, -3.13], ["W", -1.56, -4.7, -4.7], ["W", -9.4, -15.67, 6.27], ["W", -7.84, -14.11, 4.71], ["W", -6.27, -12.54, 3.14], ["W", -3.14, -9.41, 0.0], ["W", -1.56, -7.83, -1.57], ["W", -4.71, -14.11, 4.74], ["W", -3.14, -12.54, 3.14], ["W", -1.61, -10.97, 1.57], ["W", 0.0, -9.41, 0.0], ["W", -1.58, -14.11, 4.71], ["W", 0.0, -12.54, 3.14], ["W", 1.55, -10.97, 1.57], ["W", -14.11, -4.7, -1.56], ["W", -14.11, -7.83, 1.57], ["W", -12.54, -6.27, 0.04], ["W", -10.97, -4.7, -1.57], ["W", -12.54, -9.36, 3.14], ["W", -10.97, -7.84, 1.57], ["W", -9.4, -6.27, 0.01], ["W", -7.85, -4.7, -1.56], ["W", -6.28, -3.14, -3.13], ["W", -10.97, -10.97, 4.7], ["W", -9.41, -9.39, 3.14], ["W", -7.84, -7.83, 1.57], ["W", -6.27, -6.27, 0.0], ["W", -4.69, -4.7, -1.56], ["W", -3.14, -3.13, -3.13], ["W", -10.96, -14.11, 7.84], ["W", -9.41, -12.54, 6.27], ["W", -7.84, -10.97, 4.7], ["W", -6.27, -9.41, 3.14], ["W", -4.71, -7.88, 1.57], ["W", -3.14, -6.27, 0.0], ["W", -1.53, -4.7, -1.57], ["W", -7.8, -14.11, 7.85], ["W", -6.28, -12.55, 6.28], ["W", -4.71, -10.98, 4.67], ["W", -3.14, -9.41, 3.14], ["W", -1.58, -7.84, 1.57], ["W", 0.0, -6.27, -0.01], ["W", -3.15, -12.55, 6.29], ["W", -1.58, -10.97, 4.7], ["W", 0.0, -9.4, 3.13], ["W", -0.01, -12.55, 6.27], ["W", 1.57, -10.97, 4.7], ["W", -14.1, -4.7, 1.57], ["W", -10.97, -4.69, 1.55], ["W", -9.4, -3.13, 0.04], ["W", -12.54, -9.41, 6.27], ["W", -10.97, -7.83, 4.7], ["W", -9.45, -6.23, 3.14], ["W", -7.85, -4.67, 1.57], ["W", -6.28, -3.14, 0.02], ["W", -10.97, -10.97, 7.84], ["W", -9.4, -9.4, 6.27], ["W", -7.84, -7.83, 4.7], ["W", -6.29, -6.27, 3.14], ["W", -4.71, -4.71, 1.59], ["W", -3.14, -3.14, 0.0], ["W", -1.55, -1.57, -1.57], ["W", -9.4, -12.56, 9.4], ["W", -7.83, -10.98, 7.85], ["W", -6.27, -9.41, 6.29], ["W", -4.71, -7.84, 4.71], ["W", -3.15, -6.27, 3.14], ["W", -1.57, -4.7, 1.57], ["W", 0.01, -3.13, -0.01], ["W", -1.57, -7.84, 4.7], ["W", -0.01, -6.27, 3.13], ["W", -12.5, -3.18, 3.13], ["W", -12.54, -6.27, 6.23], ["W", -10.97, -4.7, 4.7], ["W", -7.83, -4.69, 4.69], ["W", -6.31, -3.14, 3.14], ["W", -4.75, -1.57, 1.57], ["W", -14.11, -1.57, 4.71]]}, "run_times": ["relaxations with the learned potential PET-MAD, and not DFT, 4 runs (200 atoms): 24 to 29 s each on 4 vCPUs (AMD EPYC, Intel Xeon).", "PBEsol test for moments, in VASP, 3 runs (200 atoms): 3,674 to 4,552 s each on 32 vCPUs (AMD EPYC, Intel Xeon).", "PBEsol relaxation, in VASP, 4 runs (200 atoms): 775 to 4,154 s each on 32 vCPUs (AMD EPYC, Intel Xeon).", "r²SCAN single point with optical matrix elements, in VASP, 6 runs (200 atoms): 2,029 to 8,160 s each on 32 vCPUs (AMD EPYC, Intel Xeon).", "PBEsol single point with optical matrix elements, in VASP, 6 runs (200 atoms): 1,462 to 12,430 s each on 32 vCPUs (AMD EPYC, Intel Xeon).", "LDA single point with optical matrix elements, in VASP, 6 runs (200 atoms): 1,051 to 7,048 s each on 32 vCPUs (AMD EPYC, Intel Xeon)."]}